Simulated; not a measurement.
{"material": "amorphous SiO₂/largely crystalline HfO₂ with an oxide layer of 75% Nb and 25% Ba", "family": "dipole layers between amorphous silica and largely crystalline hafnia", "design": {"dopant": "Nb", "codopant": "Ba", "share": 25}, "added_cations_1e14_per_cm2": {"Ba": 1.81, "Nb": 5.44}, "method": "Learned potentials made this structure. NEP89 quenched the two films, and PET-MAD relaxed them, and then, with every mass set to 25 u, melted the middle of the stack at 5000 K, held it at 3200 K for 4.5 ps, cooled it to 1400 K in 9 ps and then to 100 K, and relaxed it. r²SCAN at 500 eV (PAW, Γ point, dipole correction) then relaxed it for up to 12 steps, towards 0.12 eV/Å. Atoms tagged 0 stayed where the potentials put them, and those tagged 2 moved as one body. The undoped stacks' and crystalline oxides' values were calculated beforehand in the DFT code, with the same PAW files. A threshold shift is the vacuum step of a blank, which is the same stack with a layer of HfO₂, less this stack's.", "check_against_measurements": "This method missed its check: for six elements, differences between mean shifts were 0.32 V off, where 0.25 was allowed and predicting no change gives 0.44. That supports a large change's direction, and not its size. The other quantities are unchecked. No measured shift was compared for Ba. No measured shift was compared for Nb.", "limits": "There is no silicon channel, gate metal or fixed charge, and the layer was put at the interface by hand. The potentials have no explicit long-range electrostatics. PET-MAD's energies favour large dipoles more than r²SCAN's do, so it probably exaggerates differences between layers. The slab's free faces can set its gap. The melt's height is fixed by an assumed volume for each oxide, which the added thickness mostly repeats.", "note": "This is one small glass. Its step scatters from glass to glass by 0.6 to 1.2 V, depending on the layer, so only the mean of many is a prediction. A state's shares are as the DFT code divides it among the atoms, and another division would give other shares.", "zero_of_the_shifts": "The blank only adds HfO₂ to HfO₂, which should shift nothing, yet its vacuum step lies 0.26 ± 0.05 V from that of the stack with no layer, for an unknown cause. So the zero of these shifts is unsure by about that much, and those from the blank were mostly more negative than the measured ones.", "threshold_shift_of_all_cells_V": {"mean": -0.672, "standard_error": 0.066, "cells": 127, "mean_from_the_stack_with_no_layer": -0.406}, "r2SCAN": {"vacuum_step_hafnia_less_silica_eV": 0.585, "slab_gap_eV": 3.116, "highest_filled_state_shares": {"Si": 0.0, "O": 0.96, "Hf": 0.04, "Ba": 0.0, "Nb": 0.0}, "lowest_empty_state_shares": {"Si": 0.02, "O": 0.33, "Hf": 0.01, "Ba": 0.0, "Nb": 0.64}, "threshold_shift_V": -0.981, "largest_force_left_eV_per_angstrom": 0.115, "dopants": {"Ba": {"effective_coordination_number": 7.53, "oxygen_bond_angstrom": 2.86, "share_of_its_oxygens_on_Si": 0.31, "share_of_its_oxygens_on_Hf": 0.62}, "Nb": {"effective_coordination_number": 5.15, "oxygen_bond_angstrom": 1.955, "share_of_its_oxygens_on_Si": 0.29, "share_of_its_oxygens_on_Hf": 0.64}}, "Si_O_Si_bridges": 43, "oxygens_on_one_Si": 10, "O_O_bonds": 0}, "structure_from_the_learned_potentials": {"cell_angstrom": [10.5, 10.5, 31.0], "elements": "Si O O Si Si Si Si O O Si Si O Si O O O O O O Si O O Si O O O O Si O Si O Si O O O O O O Si O O O Si O Si O Si Si O Si O Si Si O O Si O O O O O O O Si O Si O O O O O O O O O O Hf O O O O O O Hf Hf O Hf Hf Hf Hf O Hf O O Hf Hf Hf O O O O O O Hf Hf O O O O O O O Hf O O Hf O O O O O Hf O Hf O O O O O O O Hf O Hf O Hf Hf O O O Hf O Hf Hf Ba Nb O O O O O O Nb Nb Nb O O Nb O O O Ba O O Nb O O O O", "tags": "1110011111001010100011011001101010001010101110000111001010011011011101011112112112111111121112112111212211211121221112212111221212211211211122111111111111111111111111111", "positions_angstrom": [[0.009, 0.038, 13.693], [4.401, 4.355, 10.791], [3.438, 8.084, 11.693], [3.596, 3.694, 6.705], [5.059, 10.08, 8.525], [7.58, 4.715, 12.053], [1.811, 9.081, 15.417], [10.253, 0.058, 12.119], [0.476, 4.622, 14.241], [1.997, 7.364, 11.605], [6.963, 6.134, 8.292], [6.933, 4.547, 8.583], [10.049, 9.402, 11.023], [4.485, 0.013, 5.314], [6.205, 4.595, 12.821], [4.47, 0.942, 7.828], [2.426, 1.647, 13.016], [0.477, 1.61, 7.972], [4.698, 9.013, 7.377], [1.615, 8.083, 7.164], [2.686, 3.516, 15.043], [10.235, 5.841, 9.42], [4.222, 6.594, 6.658], [0.282, 4.637, 11.624], [7.823, 3.658, 10.859], [10.227, 4.294, 7.314], [6.672, 10.283, 8.691], [4.583, 9.141, 11.347], [4.788, 2.533, 12.651], [5.058, 1.201, 6.311], [8.698, 4.36, 13.174], [3.952, 9.093, 5.913], [9.975, 10.35, 9.739], [4.401, 7.62, 5.377], [2.312, 8.982, 5.954], [0.42, 6.954, 7.091], [1.811, 6.761, 13.112], [8.428, 6.353, 7.59], [4.297, 3.115, 9.72], [5.656, 6.439, 7.4], [0.808, 8.364, 11.128], [4.059, 3.789, 8.252], [3.693, 1.488, 12.06], [3.412, 1.946, 10.494], [7.167, 3.218, 9.452], [4.502, 2.638, 5.861], [7.608, 0.792, 7.792], [0.862, 3.185, 7.789], [8.03, 2.126, 8.664], [7.331, 7.674, 10.954], [0.163, 1.483, 14.346], [0.918, 5.04, 10.184], [9.959, 5.845, 7.83], [2.048, 3.235, 6.688], [8.632, 8.61, 11.1], [10.395, 0.1, 8.225], [6.869, 7.262, 9.462], [1.39, 3.783, 9.215], [3.802, 5.15, 6.056], [4.338, 9.636, 9.854], [4.399, 10.493, 12.251], [8.996, 0.065, 7.363], [1.515, 9.823, 13.976], [4.756, 4.123, 12.365], [0.916, 9.347, 7.964], [10.098, 5.167, 12.995], [5.776, 2.456, 9.716], [6.049, 8.488, 11.622], [6.688, 1.162, 6.476], [2.075, 6.121, 10.546], [2.917, 7.122, 7.572], [7.707, 6.235, 11.575], [3.537, 10.485, 21.384], [3.471, 2.356, 18.474], [9.069, 7.569, 21.893], [6.736, 0.304, 25.686], [7.62, 7.04, 17.558], [1.636, 10.415, 16.354], [8.666, 6.08, 24.046], [1.573, 3.467, 20.97], [3.918, 5.392, 18.022], [9.93, 4.04, 23.304], [9.54, 0.685, 16.596], [0.046, 4.141, 19.588], [9.538, 8.264, 19.949], [7.014, 5.204, 16.791], [2.811, 3.842, 17.143], [5.212, 6.824, 20.946], [0.204, 2.401, 22.399], [5.264, 5.88, 24.555], [9.094, 0.988, 18.877], [5.564, 2.353, 22.748], [6.398, 6.101, 19.269], [3.576, 9.471, 24.514], [4.03, 8.196, 17.554], [10.335, 5.966, 22.722], [7.603, 7.658, 23.339], [3.977, 2.504, 21.49], [6.646, 0.597, 18.918], [2.1, 10.462, 19.091], [6.648, 4.881, 25.529], [2.071, 7.766, 18.334], [0.368, 7.581, 23.81], [5.496, 9.922, 24.495], [2.562, 1.665, 20.22], [6.434, 8.462, 21.666], [7.41, 2.746, 23.596], [6.135, 6.199, 22.731], [4.034, 5.283, 20.976], [3.425, 7.796, 22.035], [1.988, 2.543, 23.43], [0.762, 8.598, 21.003], [2.74, 0.615, 23.258], [6.062, 7.951, 24.666], [0.648, 7.999, 15.692], [6.928, 10.229, 20.858], [1.094, 4.847, 17.942], [6.382, 0.336, 22.878], [4.622, 4.167, 23.532], [7.708, 8.763, 19.016], [3.51, 6.612, 25.057], [3.002, 4.249, 22.306], [4.37, 8.151, 19.596], [7.931, 2.428, 19.591], [8.545, 9.337, 23.957], [9.889, 0.872, 23.401], [8.848, 9.994, 21.12], [8.901, 2.467, 25.635], [10.274, 9.388, 18.368], [1.837, 5.706, 23.023], [4.456, 1.358, 24.082], [0.677, 6.776, 17.354], [9.396, 2.937, 20.893], [8.178, 0.996, 24.516], [8.1, 8.749, 16.451], [10.195, 9.393, 22.733], [8.302, 4.123, 24.73], [10.451, 5.718, 20.743], [1.22, 0.841, 21.575], [8.903, 3.81, 18.474], [2.46, 7.739, 23.813], [1.455, 9.67, 23.562], [5.133, 1.477, 17.491], [2.661, 8.927, 20.412], [5.705, 9.52, 14.783], [2.276, 5.315, 14.311], [5.745, 7.542, 16.927], [3.289, 8.484, 15.576], [6.162, 3.078, 18.723], [9.345, 9.563, 14.234], [1.337, 2.318, 16.635], [0.834, 2.157, 19.047], [8.088, 10.362, 17.547], [5.675, 4.734, 17.968], [0.531, 0.644, 17.95], [9.516, 6.804, 18.559], [4.538, 10.074, 17.53], [8.993, 7.722, 14.696], [3.794, 5.055, 13.226], [6.743, 1.854, 21.112], [2.354, 5.904, 16.021], [9.065, 3.308, 15.846], [9.222, 6.412, 16.117], [3.882, 1.143, 15.532], [2.173, 1.564, 14.998], [9.783, 6.728, 13.222], [4.826, 3.432, 16.638], [6.875, 0.888, 16.429], [7.317, 7.576, 14.178]]}, "structure_after_r2SCAN": {"cell_angstrom": [10.5, 10.5, 31.0], "elements": "Si O O Si Si Si Si O O Si Si O Si O O O O O O Si O O Si O O O O Si O Si O Si O O O O O O Si O O O Si O Si O Si Si O Si O Si Si O O Si O O O O O O O Si O Si O O O O O O O O O O Hf O O O O O O Hf Hf O Hf Hf Hf Hf O Hf O O Hf Hf Hf O O O O O O Hf Hf O O O O O O O Hf O O Hf O O O O O Hf O Hf O O O O O O O Hf O Hf O Hf Hf O O O Hf O Hf Hf Ba Nb O O O O O O Nb Nb Nb O O Nb O O O Ba O O Nb O O O O", "tags": "1110011111001010100011011001101010001010101110000111001010011011011101011112112112111111121112112111212211211121221112212111221212211211211122111111111111111111111111111", "positions_angstrom": [[-0.037, -0.121, 13.822], [4.335, 4.335, 10.848], [3.459, 8.037, 11.733], [3.596, 3.694, 6.705], [5.059, 10.08, 8.525], [7.601, 4.702, 12.062], [1.714, 8.952, 15.633], [10.251, -0.058, 12.232], [0.494, 4.45, 14.233], [2.021, 7.294, 11.681], [6.963, 6.134, 8.292], [6.933, 4.547, 8.583], [10.088, 9.363, 11.057], [4.485, 0.013, 5.314], [6.199, 4.592, 12.777], [4.47, 0.942, 7.828], [2.438, 1.536, 13.134], [0.477, 1.61, 7.972], [4.698, 9.013, 7.377], [1.615, 8.083, 7.164], [2.648, 3.394, 15.19], [10.245, 5.84, 9.415], [4.222, 6.594, 6.658], [0.255, 4.64, 11.627], [7.839, 3.667, 10.844], [10.227, 4.294, 7.314], [6.672, 10.283, 8.691], [4.597, 9.104, 11.369], [4.789, 2.489, 12.681], [5.058, 1.201, 6.311], [8.695, 4.296, 13.185], [3.952, 9.093, 5.913], [10.061, 10.34, 9.774], [4.401, 7.62, 5.377], [2.312, 8.982, 5.954], [0.42, 6.954, 7.091], [1.837, 6.622, 13.16], [8.428, 6.353, 7.59], [4.265, 3.112, 9.756], [5.656, 6.439, 7.4], [0.831, 8.306, 11.198], [4.059, 3.789, 8.252], [3.674, 1.443, 12.128], [3.399, 1.925, 10.545], [7.159, 3.221, 9.456], [4.502, 2.638, 5.861], [7.608, 0.792, 7.792], [0.862, 3.185, 7.789], [8.03, 2.126, 8.664], [7.354, 7.651, 10.968], [0.115, 1.326, 14.484], [0.915, 5.037, 10.199], [9.959, 5.845, 7.83], [2.048, 3.235, 6.688], [8.657, 8.59, 11.052], [10.395, 0.1, 8.225], [6.868, 7.225, 9.484], [1.39, 3.783, 9.215], [3.802, 5.15, 6.056], [4.373, 9.59, 9.859], [4.399, 10.453, 12.263], [8.996, 0.065, 7.363], [1.466, 9.683, 14.168], [4.74, 4.081, 12.417], [0.916, 9.347, 7.964], [10.104, 5.097, 13.045], [5.76, 2.479, 9.73], [6.072, 8.456, 11.634], [6.688, 1.162, 6.476], [2.086, 6.096, 10.562], [2.917, 7.122, 7.572], [7.764, 6.233, 11.612], [3.399, 10.295, 21.625], [3.335, 2.181, 18.702], [8.915, 7.389, 22.149], [6.577, 0.117, 25.936], [7.519, 6.894, 17.745], [1.517, 10.286, 16.56], [8.507, 5.893, 24.296], [1.42, 3.291, 21.202], [3.83, 5.264, 18.177], [9.771, 3.853, 23.554], [9.424, 0.543, 16.821], [-0.081, 3.983, 19.813], [9.407, 8.028, 20.198], [6.896, 5.054, 17.025], [2.734, 3.673, 17.328], [5.047, 6.635, 21.214], [0.043, 2.218, 22.656], [5.104, 5.693, 24.805], [8.963, 0.806, 19.119], [5.404, 2.174, 23.002], [6.261, 5.924, 19.518], [3.417, 9.285, 24.764], [3.915, 8.022, 17.807], [10.173, 5.778, 22.98], [7.443, 7.471, 23.59], [3.811, 2.307, 21.75], [6.536, 0.402, 19.17], [1.96, 10.278, 19.339], [6.489, 4.695, 25.78], [1.936, 7.585, 18.516], [0.209, 7.394, 24.06], [5.337, 9.736, 24.745], [2.409, 1.501, 20.451], [6.282, 8.274, 21.91], [7.251, 2.56, 23.846], [5.974, 6.005, 22.973], [3.879, 5.09, 21.224], [3.282, 7.606, 22.286], [1.829, 2.356, 23.68], [0.613, 8.417, 21.241], [2.581, 0.428, 23.508], [5.902, 7.764, 24.916], [0.542, 7.878, 15.896], [6.775, 10.048, 21.134], [1.004, 4.671, 18.17], [6.222, 0.149, 23.128], [4.463, 3.98, 23.782], [7.6, 8.554, 19.209], [3.35, 6.425, 25.308], [2.841, 4.06, 22.566], [4.215, 7.964, 19.842], [7.81, 2.249, 19.842], [8.385, 9.151, 24.207], [9.729, 0.685, 23.651], [8.687, 9.789, 21.358], [8.741, 2.28, 25.885], [10.125, 9.24, 18.634], [1.677, 5.519, 23.273], [4.297, 1.171, 24.332], [0.578, 6.582, 17.526], [9.271, 2.771, 21.12], [8.019, 0.809, 24.766], [8.054, 8.582, 16.643], [10.036, 9.202, 22.988], [8.143, 3.936, 24.981], [10.263, 5.559, 20.978], [1.084, 0.675, 21.819], [8.778, 3.625, 18.7], [2.3, 7.552, 24.063], [1.295, 9.483, 23.812], [5.028, 1.297, 17.753], [2.521, 8.754, 20.674], [5.603, 9.313, 15.027], [2.258, 5.174, 14.44], [5.653, 7.436, 17.141], [3.182, 8.337, 15.817], [6.038, 2.898, 18.974], [9.289, 9.416, 14.352], [1.266, 2.21, 16.774], [0.694, 1.988, 19.233], [7.982, 10.18, 17.798], [5.582, 4.574, 18.217], [0.41, 0.449, 18.172], [9.423, 6.633, 18.734], [4.386, 9.913, 17.798], [8.937, 7.576, 14.881], [3.813, 4.934, 13.391], [6.598, 1.687, 21.364], [2.206, 5.753, 16.162], [9.103, 3.186, 16.059], [9.149, 6.219, 16.267], [3.776, 0.954, 15.694], [2.106, 1.44, 15.146], [9.786, 6.634, 13.399], [4.72, 3.231, 16.881], [6.74, 0.662, 16.676], [7.264, 7.409, 14.359]]}, "run_times": ["melt and quench of 2 cells with the learned potential PET-MAD, 64 runs (169 atoms): 2,236 to 5,344 s each on 4 vCPUs (AMD EPYC, Intel Xeon).", "r²SCAN relaxation, 127 runs (169 atoms): 127 to 1,087 s each on 16 vCPUs (AMD EPYC, Intel Xeon).", "HSE06 single point, 4 runs (169 atoms): 777 to 958 s each on 16 vCPUs (Intel Xeon)."]}